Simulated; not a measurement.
{"formula": "CuIn2PS2", "space_group": "I-4m2", "property": "dielectric response", "method": {"name": "r²SCAN perturbation theory, at 0 K", "program": "dft", "known_error": "In our tests against measurements, in r²SCAN, electronic permittivities were typically 5% off (81 crystals)."}, "notes": ["The remaining notes are on the crystal's structure and ground state.", "r²SCAN puts Cu's and Ag's filled d levels too high, so such a compound's gap is typically 0.6 to 1.1 eV too narrow, and can close."], "caution": "Some of these results are doubtful; see the notes after them.", "values": {"static_permittivity": null, "electronic_permittivity": null, "ionic_permittivity": null, "refractive_index": null, "principal_refractive_indices": null, "birefringence": null, "reflectance_below_the_gap": null, "electronic_polarisability_Å3_per_formula_unit": null, "static_permittivity_tensor": null, "electronic_permittivity_tensor": null, "born_charges_e": null, "infrared_active_frequencies_cm-1": null, "permittivity_that_each_adds": null, "other_optical_frequencies_cm-1": null, "highest_polar_longitudinal_frequency_cm-1": null}, "structure": {"cell": {"a": 4.039, "c": 16.707}, "sites": [["Cu", "2a", 0, 0, 0], ["In", "4e", 0, 0, 0.3409], ["P", "2c", 0, 0.5, 0.25], ["S", "4f", 0, 0.5, 0.5699]], "relaxed_in": "r²SCAN", "starting_structure": "a calculated one, made by putting other elements into a structure from the Materials Project or the Crystallography Open Database and relaxing it with the learned potential PET-OMat"}, "ground_state": {"method": "r²SCAN", "program": "dft", "energy_above_hull_meV_per_atom": 16, "magnetic_order": "none"}, "notes_on_the_results": {"notes": ["The k-mesh may be coarse for the vibrations. It wasn't refined further, since a small error in their forces would change the static permittivity by under 4%.", "The numbers that follow are only as calculated, and are too unsure to count as results. In r²SCAN the least direct gap is only 0.22 eV, under our limit of 0.3 eV, below which the response to a field may not be converged.", "Electronic permittivity ε∞, with the ions held: 9.80 in the plane of a and b and 10.80 along c, with a mean of 10.14. Well below the gap and above the vibrations, the mean gives a refractive index of 3.184, and the birefringence is 0.156, with the higher index for a field along c. The least direct gap is only 0.22 eV in r²SCAN, whose gaps are usually too narrow, so the electronic permittivity and the figures that follow from it may be too large. In our tests r²SCAN's ε∞ was 7% above measurement in GaAs, but 29% in Cu₂O, whose band edge has d states.", "Born charges in e, as means over directions: Cu +1.05, In +2.73, P −2.42, S −2.05 (principal values −2.95, −1.87 and −1.32).", "Static permittivity, with the ions free and the cell held: 13.4 in the plane of a and b and 13.5 along c, with a mean of 13.4. Of the 3.30 that the ions add to the mean permittivity, 1.05 comes from the vibration at 289 cm⁻¹ (kinetic energy 78% S and 15% In), 1.03 from that at 218 cm⁻¹ (76% S and 20% Cu) and 0.57 from that at 259 cm⁻¹ (82% S and 17% In). The polar vibrations' mean frequency, weighted by what each adds and taken over inverse squares, is 244 cm⁻¹. That leaves out those under 114 cm⁻¹, which together add only 0.10.", "Optical vibrations at Γ, without the longitudinal shift, in cm⁻¹: 57* (×2), 68* (×2), 114*, 148, 218* (×2), 259*, 289* (×2), 314, 321* (×2), 333*. Those marked * are infrared-active. The lowest optical vibration's kinetic energy is 54% In and 30% Cu, and the highest one's 89% P. With the field that a long polar wave brings, the highest frequency in any direction is 347 cm⁻¹."]}, "run_times": {"this_property": ["r²SCAN DFPT Γ-point phonons, permittivity and Born charges with their ground state (6 atoms, 400 k-points, 4,800-point k-mesh for the density and further k-points of its own for the field's response): 73 s on 16 vCPUs (AMD EPYC)."]}}